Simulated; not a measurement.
{"formula": "SrMg2Ir", "space_group": "Cmcm", "property": "surface energy and work function", "of": {"face": "(0 0 1)", "termination": "Mg, with SrIr at 1.50 Å beneath it as cut"}, "method": {"name": "r²SCAN on a slab", "program": "dft", "known_error": "In our r²SCAN tests, work functions were 0.2 eV too low on average and up to 0.7 (37 faces of 16 crystals), and five elements' mean surface energies within 21% of measurement; compounds' are untested."}, "notes": ["The surface stress is rough: in our test on one face of a metal, it went from 0.8 to 1.9 N/m with the mesh and the thickness.", "The cut breaks 16.7 Sr–Mg (3.59 Å), 8.3 Mg–Ir (2.74 Å) and 8.3 Mg–Mg (2.94 Å) bonds per nm², for the two new faces together.", "The slab is bare and stoichiometric. A learned potential (PET-OMat) chose its cut and starting positions, from which r²SCAN relaxed it. A reconstruction may have been missed, and no other thickness was tried.", "The values leave out spin–orbit coupling."], "structure": {"cell": {"a": 4.323, "b": 11.097, "c": 8.067}, "sites": [["Sr", "4c", 0, 0.0515, 0.25], ["Mg", "8f", 0, 0.3268, 0.0636], ["Ir", "4c", 0, 0.7678, 0.25]], "relaxed_in": "r²SCAN", "starting_structure": "a calculated one, made by putting other elements into a structure from the Materials Project or the Crystallography Open Database and relaxing it with the learned potential PET-OMat", "slab": {"atoms": 16, "thickness_A": 16.1, "surface_cell": {"a": 4.32, "b": 5.95, "gamma": 68.7}}}, "values": {"surface_energy_J_per_m2": 0.8, "work_function_eV": 3.42, "tensile_surface_stress_averaged_over_directions_N_per_m": 1.1, "outer_atoms_move_out_from_slab_middle_A": {"Mg": -0.08}}, "ground_state": {"method": "r²SCAN", "program": "dft", "energy_above_hull_meV_per_atom": 0, "magnetic_order": "none"}, "run_times": {"this_property": ["The learned potential PET-OMat, first guess at the structure, which DFT may not use (8 atoms): 9 s on 4 vCPUs (AMD EPYC).", "The learned potential PET-OMat, screening and relaxations of candidate slabs, 3 runs (at most 112 atoms): from 30 s (1 face) to 2.5 min (13 faces) on 16 vCPUs (AMD EPYC), summing to 3.6 min.", "r²SCAN relaxation in a fixed cell, 3 runs (cell with vacuum, 4 steps): from 16 s (24 atoms, 45 k-points) to 63 s (40 atoms, 20 k-points) on 16 vCPUs, summing to 1.7 min.", "r²SCAN single point, 6 runs: from 14 s (8 atoms, 1,050 k-points) to 55 s (40 atoms, 35 k-points, cell with vacuum) on 16 vCPUs, summing to 2.5 min.", "Together these used 2.1 vCPU-hours.", "These runs were for 3 cuts of its faces together."]}}